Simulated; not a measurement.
{"formula": "Ti3O5", "space_group": "C2/m", "property": "effective masses", "method": {"name": "r²SCAN+U without spin–orbit coupling or phonons, as the bare bands' conductivity masses, averaged over each edge's carriers at 300 K", "program": "The DFT code and BoltzTraP2 26.3.1"}, "notes": ["A carrier's mass is the harmonic mean over directions.", "The distance to the next band is the least at one k-point, among the states within 0.1 eV of the edge.", "The moments are held in their order, which a real crystal may have lost at 300 K. Another order, even of nearly the same energy, can halve or double a heavy mass.", "These masses can depend strongly on the U, and with the same U two codes differed by a quarter in one of our tests. Real carriers in such a crystal may hop as small polarons, which are left out.", "The remaining notes are on the crystal's structure and ground state.", "A real form can lie above another if it is made at high pressure or temperature. DFT can also misrank two forms, as r²SCAN puts rutile above anatase, and hcp Co above bcc.", "r²SCAN+U can choose the wrong magnetic order, or give one to a crystal that really has none.", "A U can give moments to a compound with one d electron that really has none, as it does the metal SrVO₃, and VO₂, whose ions really pair."], "caution": "Some of these results are doubtful; see the notes after them.", "structure": {"cell": {"a": 9.949, "b": 3.808, "c": 9.506, "beta": 91.58}, "sites": [["Ti", "4i", 0.0605, 0, 0.3579], ["Ti", "4i", 0.1336, 0, 0.0479], ["Ti", "4i", 0.2144, 0, 0.7318], ["O", "4i", 0.0465, 0, 0.8462], ["O", "4i", 0.1249, 0, 0.5631], ["O", "4i", 0.2467, 0, 0.2435], ["O", "4i", 0.3187, 0, 0.9384], ["O", "4i", 0.3991, 0, 0.6583]], "relaxed_in": "r²SCAN+U (U = 1.4 eV on Ti)", "starting_structure": "a measured one from the Crystallography Open Database"}, "values": {"electron_mass_mₑ": 2.5, "electron_masses_by_direction_mₑ": {"along b": 1.4, "at 29° from the normal to the ab plane": 2.8, "at 29° from a": 12}, "electron_density_of_states_mass_mₑ": 3.6, "effective_density_of_conduction_states_at_300_K_per_cm3": 1.7e+20, "conduction_bottom_at": "Γ", "distance_to_the_next_conduction_band_of_its_spin_eV": 0.08, "hole_mass_mₑ": 3.2, "hole_masses_by_direction_mₑ": {"at 2° from c": 1.4, "at 2° from the normal to the bc plane": 9.1, "along b": 13}, "hole_density_of_states_mass_mₑ": 4.7, "effective_density_of_valence_states_at_300_K_per_cm3": 2.5e+20, "valence_top_at": "Γ", "distance_to_the_next_valence_band_of_its_spin_eV": 0.55}, "ground_state": {"method": "r²SCAN+U", "program": "dft", "energy_above_hull_meV_per_atom": 16, "magnetic_order": "antiferromagnetic"}, "notes_on_the_results": {"notes": ["The gap of these bands, 0.65 eV, is well under HSE06's, 1.34, but HSE06 can overstate the gaps of such compounds, so either may be the nearer.", "The remaining notes are on the crystal's structure and ground state.", "The crystal lies 16 meV per atom above another structure of this formula, one from the Materials Project in space group C2/m too but with its atoms arranged differently."], "on_the_method": {"known_error": "We have no test on magnets or on bands as narrow as its holes', whose masses depend strongly on the functional and the U, and whose real carriers often hop as small polarons."}}, "run_times": {"this_property": ["r²SCAN+U single point with band energies, 5 runs (16 atoms, 240 k-points, spin-polarised): from 57 s (bands at 258 k-points) to 2.7 min (bands at 288 k-points) on 16 vCPUs, summing to 8.6 min.", "BoltzTraP2, band interpolation and Boltzmann transport (16 atoms, 8 bands, 605 irreducible k-points): 9 s on 4 vCPUs (AMD EPYC).", "Together these used 2.3 vCPU-hours."]}}